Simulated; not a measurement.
{"formula": "TiPdZn", "space_group": "I4mm", "property": "optical response and colour of a metal", "method": {"name": "r²SCAN", "program": "dft", "known_error": "In our tests on 21 metals, its reflectance near 633 nm missed the measured one by 4 percentage points in the median, but by 19 to 28 in copper, TiN and AuAl₂, and in an earlier test by 38 in VN."}, "notes": ["The spectrum is that of independent particles, without local fields or spin–orbit coupling. The free electrons' damping isn't calculated, but taken as 0.1 eV. The transitions between bands are smeared by 0.1 eV, and their lifetimes, which would smooth peaks and dips, are left out.", "A reflectance is a flat surface's at normal incidence, and the colour is that of its mirror reflection in daylight. They and ε are means over polarisations. The film is free-standing and has that mean ε, and the sunlight is AM1.5G. The sphere is far smaller than the wavelength, and a value for a range is a mean over photon energy.", "These are the figures of the magnetic order that is given, and can change much with that order. The plasma energy and colour can be far off if the moments are false.", "The lowest plasmon is taken as the first energy at which ε₁ rises through zero with an ε₂ under 2, or under 5 if that zero is sharp. The strongest peak of energy loss can lie far higher. Over 8 eV ε₁ often grazes zero, so the plasmon can be many eV wide, and another zero could have counted. Its energy hasn't been tested against measurement.", "The remaining notes are on the crystal's structure and ground state.", "r²SCAN can give a metal moments that are too large, or that the real one lacks, and can choose the wrong order."], "caution": "The crystal's structure or ground state is in some doubt; see the notes after the results.", "values": {"unscreened_plasma_energy_of_free_electrons_eV": 2.66, "least_unscreened_plasma_energy_over_polarisations_eV": 1.93, "polarisation_of_plasmon_and_onset": "across c", "lowest_plasmon_eV": 12.65, "interband_onset_eV": null, "reflectance_percent": {"450 nm": 43, "550 nm": 48, "633 nm": 53, "650 nm": 54}, "permittivity_at_633_nm": {"ε1": 0.98, "ε2": 20}, "interband_ε2": {"0.5 eV": 26, "0.75 eV": 20, "1 eV": 27, "1.25 eV": 30, "1.5 eV": 34, "2 eV": 19, "3 eV": 14, "5 eV": 9.9}, "colour_CIELAB": {"L*": 75, "a*": 4, "b*": 6, "C*": 7}, "sunlight_absorbed_by_an_opaque_piece_percent": 48, "daylight_through_a_10_nm_film_percent": 28, "width_of_hyperbolic_range_eV": 0.01, "absorption_of_a_small_sphere_in_water_um2_per_um3": {"400 to 700 nm": 14, "700 to 1350 nm": 3.5}, "mean_interband_ε2_from_800_to_2500_nm": 28}, "structure": {"cell": {"a": 3.254, "c": 8.454}, "sites": [["Ti", "2a", 0, 0, 0], ["Pd", "2a", 0, 0, 0.3283], ["Zn", "2a", 0, 0, 0.6689]], "relaxed_in": "r²SCAN", "starting_structure": "a calculated one from the Open Quantum Materials Database"}, "ground_state": {"method": "r²SCAN", "program": "dft", "energy_above_hull_meV_per_atom": 28, "magnetic_order": "antiferromagnetic"}, "notes_on_the_results": {"notes": ["The free electrons' plasma energy is 2.66 eV (3.0 across c and 1.9 along c). The plasmon is given for light polarised across c, where the crystal conducts best. That polarisation's ε₁ first rises through zero at 0.50 eV, but with an ε₂ of 26 that is too damped to count as a plasmon. The lowest zero that is sharp, or has little loss, is the plasmon at 12.65 eV.", "Up to 8 eV, the mean ε₂ of the transitions between bands has local peaks of 30 at 0.6 eV, 36 at 1.4 eV, 18 at 4.2 eV and 6.1 at 7.2 eV. For light polarised across c, the ε₂ of the transitions between bands is already over 1 at 0.3 eV, the lowest energy that is looked at, so no onset is given. A clear window, in which it stays under 1 just above the plasmon, is looked for only where the plasmon lies under 5 eV.", "At 633 nm, by axis, ε is 2.8 + 20i across c and −2.6 + 19i along c. Depending on the polarisation, it reflects 52% across c and 56% along c, a contrast of 4 points.", "The absorption of a small sphere of it in water has no strong, clear peak between 0.5 and 5 eV, but rises to 51 μm² per μm³ by 5 eV. The sphere's plasmon needs ε₁ near −3.5 and a small ε₂.", "From 1.51 eV to 2.30 eV, ε₁ is negative for one polarisation and positive for another, and that is the widest of several such stretches. But to count as hyperbolic it has to be larger in size than ε₂ in both, and no such range is 0.05 eV wide. Within that stretch it comes nearest at 1.71 eV, where ε is 4.4 + 29i across c and −4.2 + 27i along c.", "The remaining notes are on the crystal's structure and ground state.", "The crystal lies 28 meV per atom above another structure of this formula, one built by analogy with a form of TiPtAl, in space group P6_3/mmc."]}, "run_times": {"this_property": ["r²SCAN single point with independent-particle optics (6 atoms, 2,400 k-points, 600-point k-mesh for the optics, 91 bands, k·p interpolation between the k-points, spin-polarised): 85 s on 16 vCPUs (Intel Xeon)."]}}